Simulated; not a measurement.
{"formula": "RbIrCdIn2", "space_group": "P4/mmm", "property": "electric field gradients and quadrupole couplings", "method": {"name": "r²SCAN", "program": "dft", "known_error": "These runs use's own PAW data, which differ from the ground state's."}, "notes": ["The gradients are for atoms at rest. Vzz is the tensor's principal value of largest size. A coupling is the size of eQVzz/h, for the isotope's tabulated quadrupole moment Q (Stone, IAEA, INDC(NDS)-0833, 2021).", "Spin–orbit coupling is left out, which can move the gradients at and beside Ir and In. In our tests it moved some heavy elements' by next to nothing, and Bi's in Bi₂Se₃ by over half."], "caution": "Some of these results are doubtful; see the notes after them.", "structure": {"cell": {"a": 5.176, "c": 5.364}, "sites": [["Rb", "1a", 0, 0, 0], ["Ir", "1d", 0.5, 0.5, 0.5], ["Cd", "1c", 0.5, 0.5, 0], ["In", "2e", 0, 0.5, 0.5]], "relaxed_in": "r²SCAN", "starting_structure": "a calculated one from the Open Quantum Materials Database"}, "values": {"sites": {"Rb": {"Vzz_1e21_V_per_m2": 0.31, "asymmetry": 0.0, "isotope": "87Rb", "quadrupole_coupling_size_MHz": 1.0, "highest_NQR_line_MHz": 0.501}, "Ir": {"Vzz_1e21_V_per_m2": -0.53, "asymmetry": 0.0, "Vzz_axis": "along c (towards a neighbouring Cd)", "isotope": "191Ir", "quadrupole_coupling_size_MHz": 10.5, "highest_NQR_line_MHz": 5.23}, "Cd": {"Vzz_1e21_V_per_m2": -31.4, "asymmetry": 0.0}, "In": {"Vzz_1e21_V_per_m2": -43.5, "asymmetry": 0.08, "isotope": "115In", "quadrupole_coupling_size_MHz": 812, "highest_NQR_line_MHz": 135}}}, "ground_state": {"method": "r²SCAN", "program": "dft", "energy_above_hull_meV_per_atom": 0, "magnetic_order": "none"}, "notes_on_the_results": {"notes": ["By Löwdin's projections in the DFT code, Ir's d orbitals hold 8.27 electrons, and dxy + dx²−y² − (dxz + dyz)/2 − dz² is −0.19, with z along the axis of Vzz. These counts move charge from anions to cations, so they compare only between sites with like neighbours, and to about 0.03 electron. A positive imbalance makes Vzz more positive, but uneven p orbitals, which aren't counted, often outweigh it.", "The gradient at Ir is less sure than the known error says.", "At Rb, Cd and In, a coarser mesh of k-points may change the gradient by up to a quarter, or by 0.04 × 10²¹ V/m² where it is small."]}, "run_times": {"this_property": ["r²SCAN single point with electric field gradients (5 atoms, 2,662 k-points): 35 s on 4 vCPUs (Intel Xeon).", "r²SCAN single point with electric field gradients on a coarser k-mesh as a check (5 atoms, 1,296 k-points): 20 s on 4 vCPUs (Intel Xeon).", "r²SCAN single point (5 atoms, 588 k-points): 29 s on 4 vCPUs (Intel Xeon).", "Together these used 5.6 vCPU-minutes."]}}